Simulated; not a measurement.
{"formula": "Cs2TlHg2F7", "space_group": "I4/mmm", "property": "refractive index and optical absorption", "method": {"name": "r²SCAN by independent particles, moved to HSE06's gap, without excitons, local fields, phonons or spin–orbit coupling", "program": "dft", "known_error": "In our tests on 54 crystals with direct gaps over 1.2 eV, it missed the refractive index measured below the gap by 3% on average, while Abbe numbers were about a quarter too high, and absorption near the edge was often only half the measured."}, "notes": ["If p, d or f levels of Tl and Hg form a band edge, spin–orbit coupling mixes them, which can brighten a weak or forbidden transition, though not one that parity forbids, and can shrink the spread between polarisations.", "The onsets share the error of HSE06's gap. In our tests on 150 semiconductors to which it gave 1 to 4 eV, HSE06 missed the measured gap by 0.3 eV on average, and was up to about 1 eV too narrow in ionic ones.", "In our tests on five halides of Tl or Pb, HSE06's gap with the coupling was 0.4 to 1.0 eV narrower than the measured one.", "Coordinates of k are in the reciprocal axes of the conventional cell.", "The remaining notes are on the crystal's structure and ground state.", "Without spin–orbit coupling, the gap in r²SCAN of a halide of Tl or Pb is typically about 10% too narrow.", "With spin–orbit coupling a gap in r²SCAN is usually too narrow, so it needn't be nearer the real one than the gap without."], "caution": "Some of these results are doubtful; see the notes after them.", "values": {"refractive_index_at_long_wavelengths": 1.68, "electronic_permittivity": 2.84, "refractive_index_at_589_nm": 1.71, "refractive_index_at_589_nm_by_polarisation": {"across c": 1.71, "along c": 1.72}, "birefringence_at_long_wavelengths": 0.006, "birefringence_at_589_nm": 0.006, "abbe_number": 34, "onset_of_direct_absorption_at_1_per_μm_eV": 4.76, "onset_above_band_gap_eV": 1.18, "onset_of_direct_absorption_at_10_per_μm_eV": 5.42, "direct_absorption_at_589_nm_per_μm": 0, "efficiency_of_an_ideal_solar_cell_0.5_μm_thick_by_direct_absorption_percent": 0.0}, "structure": {"cell": {"a": 4.59, "c": 23.405}, "sites": [["Cs", "4e", 0, 0, 0.182], ["Tl", "2a", 0, 0, 0], ["Hg", "4e", 0, 0, 0.404], ["F", "2b", 0, 0, 0.5], ["F", "4e", 0, 0, 0.3077], ["F", "8g", 0, 0.5, 0.091]], "relaxed_in": "r²SCAN", "starting_structure": "a calculated one from the Alexandria database"}, "ground_state": {"method": "r²SCAN", "program": "dft", "energy_above_hull_meV_per_atom": 55, "magnetic_order": "none"}, "notes_on_the_results": {"notes": ["Every transition is moved up by 1.19 eV, which makes the least direct gap 4.76 eV, as in HSE06. The band gap in HSE06 is 3.57 eV, and without phonons nothing is absorbed between the two.", "The transition across r²SCAN's least direct gap, at the zone-boundary point k = (0.5, 0, 0.5), is weak: its Kane energy 2|p|²/m is 0.13 eV, as a mean over polarisations (0.00 across c and 0.38 along c). The first transition at that point whose mean Kane energy is 1 eV or more lies 1.12 eV higher.", "Some polarisation reaches 1 per μm at 4.76 eV, and at 5.33 eV all of them do, a spread of 0.57 eV. By axis, it is first reached at 5.33 eV across c and 4.76 eV along c.", "Up to 12 eV, the mean ε₂, smoothed by 0.1 eV, has 5 peaks, of which the lowest in energy and the most prominent are 3.1 at 5.8 eV, 2.1 at 8.4 eV, 2.0 at 9.3 eV and 1.9 at 10.5 eV.", "Spin–orbit coupling, which is left out, narrows the least direct gap by 0.19 eV, and may move the onsets by as much."]}, "run_times": {"this_property": ["HSE06 single point with band energies (12 atoms, 49 k-points, bands at 6 k-points): 26 s on 16 vCPUs (Intel Xeon).", "r²SCAN single point with independent-particle optics (12 atoms, 72 k-points, 108 bands, k·p interpolation between the k-points): 69 s on 4 vCPUs (Intel Xeon).", "r²SCAN single point with independent-particle optics (12 atoms, 72 k-points, 1 k-point for the optics, 26 empty bands): 14 s on 4 vCPUs (Intel Xeon).", "Together these used 12 vCPU-minutes."]}}